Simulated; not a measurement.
{"formula": "Yb2V2O7", "space_group": "Fd-3m", "property": "Bader charges", "method": {"name": "r²SCAN+U (U = 1 eV on V), with Bader's analysis of the density", "program": "our DFT code", "known_error": "In our tests on over 100 crystals, our DFT code's and VASP's mean charges of an element differed by 0.01 e in the median, and by about 0.3 e at most, in perchlorates, where our DFT code's match a calculation with all the electrons."}, "notes": ["Sites are numbered by element in the order of the structure's list, and are given only where an element's atoms differ by 0.05 e or more.", "A Bader charge is not an oxidation state: in a salt it's usually smaller, and in an alloy it also counts how the atoms share the space.", "Our own script averages the atoms' charges, and gives any maximum of the density on a bond between two like atoms of a non-metal or metalloid to those atoms.", "Electrons between the atoms, as in an electride, count as an atom's unless the density has a maximum there.", "The values leave out spin–orbit coupling.", "The remaining notes are on the crystal's structure and ground state.", "One compound that might be among its lowest competing phases, Yb₂V₃O₉ (structure by analogy, space group P1, with 28 atoms in its primitive cell), went uncalculated, so the energy above the hull may be too low.", "A real form can lie above another if it is made at high pressure or temperature. DFT can also misrank two forms, as r²SCAN puts rutile above anatase, and hcp Co above bcc.", "r²SCAN binds trivalent Yb too weakly, by about 0.6 eV for each Yb atom beyond its usual error, and divalent YbCl₂ by 0.4, in our tests against measurement. It also puts Yb's filled 4f levels too high, which narrows the gap of a compound of divalent Yb or closes it.", "r²SCAN+U can choose the wrong magnetic order, or give one to a crystal that really has none."], "caution": "The crystal's structure or ground state is in some doubt; see the notes after the results.", "structure": {"origin_choice": 2, "cell": {"a": 9.922}, "sites": [["Yb", "16c", 0, 0, 0], ["V", "16d", 0.5, 0.5, 0.5], ["O", "8a", 0.125, 0.125, 0.125], ["O", "48f", 0.419, 0.125, 0.125]], "relaxed_in": "r²SCAN+U (U = 1 eV on V)", "starting_structure": "a calculated one from the Materials Project"}, "values": {"mean_charges_e": {"Yb": 2.15, "V": 2.26, "O": -1.26}, "charges_of_unlike_sites_e": {"O1": -1.39, "O2": -1.24}, "mean_basin_volumes_Å3": {"Yb": 11.9, "V": 6.9, "O": 12.1}}, "ground_state": {"method": "r²SCAN+U", "program": "our DFT code", "energy_above_hull_meV_per_atom": 23, "magnetic_order": "ferrimagnetic", "kind_of_order_is_decided_in_this_method": false}, "notes_on_the_results": {"notes": ["The remaining notes are on the crystal's structure and ground state.", "Another structure of this formula, one built by analogy with a form of Ca₂V₂O₇, in space group P-1, lies 12 meV per atom below the crystal.", "The magnetic order is undecided, since the lowest states are too close to rank with confidence.", "The crystal comes out as a metal with its U, which suits insulators: a U favours moments, and an order of charges or orbitals that would open a gap can be missed.", "Spin–orbit coupling takes the ground state's density of states at the Fermi level from 0.55 to 0.90 per eV per atom. So large a change may come from a sharp peak, and is then unreliable."]}, "run_times": {"this_property": ["Our DFT code, r²SCAN+U single point with Bader charges (22 atoms, 432 k-points, spin-polarised): 49 s on 16 vCPUs (AMD EPYC)."]}}